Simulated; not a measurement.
{"formula": "Sr4HfO6", "space_group": "R-3c", "property": "Seebeck coefficient against doping and temperature", "of": {"carriers": "holes"}, "method": {"name": "Boltzmann equation at a constant relaxation time, on r²SCAN's bands with spin–orbit coupling", "program": "The DFT code and BoltzTraP2 26.3.1", "known_error": "In our only tests with gaps over 1 eV in r²SCAN, on three oxides and TiCoSb, whose gaps reach 2.2 eV, it fell short of all 14 measured coefficients, typically by a third."}, "notes": ["BoltzTraP2 interpolated the bands from 90 k-points that symmetry leaves distinct, and misses further points near the edges by about 3 meV.", "Each mass is that of one parabolic band with as many holes and the same conductivity or Seebeck coefficient.", "The values without an axis are for grains of all orientations side by side.", "While one sign of carrier conducts, the coefficient depends on how the relaxation time changes with energy, and not on its length. The second set of values has scattering in proportion to the density of states, which in doped crystals missed measurements by more, nearly always falling short, and sometimes had the wrong sign.", "Doping only moves the Fermi level in the static crystal's bands, which is crude at 10²¹ per cm³. Phonon drag and polarons are left out, and whether the crystal can be so doped or so heated isn't calculated.", "The remaining notes are on the crystal's structure and ground state.", "The gap in r²SCAN is typically 20 to 30% too narrow, by our tests."], "caution": "Some of these results are doubtful; see the notes after them.", "values": {"net_doping_per_cm3": [1e+18, 1e+19, 1e+20, 1e+21], "seebeck_coefficient_microvolt_per_K": {"300 K": [715, 518, 326, 160], "600 K": [819, 621, 423, 230], "900 K": [866, 668, 469, 273]}, "seebeck_coefficient_with_scattering_by_density_of_states_microvolt_per_K": {"300 K": [575, 378, 190, 58], "600 K": [723, 525, 329, 150], "900 K": [798, 600, 403, 214]}, "seebeck_coefficient_by_axis_microvolt_per_K": {"a": {"300 K": [711, 513, 323, 163], "600 K": [820, 621, 424, 232], "900 K": [866, 668, 470, 273]}, "c": {"300 K": [725, 527, 332, 153], "600 K": [818, 620, 422, 228], "900 K": [866, 667, 469, 273]}}, "conductivity_over_relaxation_time_1e18_per_ohm_m_s": {"300 K": [0.0052, 0.052, 0.5, 4.1], "600 K": [0.0031, 0.031, 0.3, 2.8], "900 K": [0.0023, 0.023, 0.23, 2.1]}, "conductivity_over_relaxation_time_by_axis_1e18_per_ohm_m_s": {"a": {"300 K": [0.0054, 0.053, 0.51, 4.1], "600 K": [0.0031, 0.031, 0.31, 2.8], "900 K": [0.0023, 0.023, 0.23, 2.2]}, "c": {"300 K": [0.005, 0.05, 0.49, 4.2], "600 K": [0.003, 0.03, 0.29, 2.7], "900 K": [0.0022, 0.022, 0.22, 2.1]}}, "fermi_level_below_the_valence_band_top_eV": {"300 K": [-0.14, -0.08, -0.02, 0.05], "600 K": [-0.37, -0.25, -0.13, 0.0], "900 K": [-0.61, -0.44, -0.26, -0.07]}, "conductivity_mass_in_electron_masses": {"300 K": [5.4, 5.4, 5.6, 6.8], "600 K": [9.2, 9.2, 9.3, 10], "900 K": [12, 12, 13, 13]}, "seebeck_mass_in_electron_masses": {"300 K": [5.6, 5.6, 5.8, 6.7], "600 K": [6.2, 6.2, 6.2, 6.2], "900 K": [6.0, 6.0, 6.0, 5.9]}, "highest_power_factor_over_relaxation_time_1e10_W_per_m_K2_s": {"300 K": 11, "600 K": 15, "900 K": 16}, "doping_at_that_power_factor_per_cm3": {"300 K": 1e+21, "600 K": 1e+21, "900 K": 1e+21}, "seebeck_coefficient_at_that_power_factor_microvolt_per_K": {"300 K": 160, "600 K": 230, "900 K": 273}, "gap_of_these_bands_eV": 4.29}, "structure": {"cell": {"a": 9.924, "c": 12.12}, "sites": [["Sr", "6a", 0, 0, 0.25], ["Sr", "18e", 0.3572, 0, 0.25], ["Hf", "6b", 0, 0, 0], ["O", "36f", 0.0271, 0.1838, 0.3984]], "relaxed_in": "r²SCAN", "starting_structure": "a calculated one from the Alexandria database"}, "ground_state": {"method": "r²SCAN", "program": "dft", "energy_above_hull_meV_per_atom": 66, "magnetic_order": "none"}, "notes_on_the_results": {"notes": ["The holes are so heavy that they may hop rather than move in bands, which the calculation assumes.", "The bands have a gap of 4.29 eV, against a gap of 4.33 eV without spin–orbit coupling.", "Within 0.3 eV of their top, the valence bands have maxima at Γ (one valley), at Γ (one valley, 0.06 eV lower), at the zone-boundary point k = (0, 1, 0.5) (one valley, shared by 2 bands, 0.08 eV lower), at Γ (one valley, 0.13 eV lower) and further off at other points. Here k is in the reciprocal axes of the conventional cell. Valleys with a barrier of under 15 meV between them count as one.", "The highest power factor is sought among the dopings of 10¹⁷ to 10²¹ per cm³ that give the coefficient the carriers' own sign, and leave the Fermi level within 0.5 eV of the gap. At 300, 600 and 900 K it is still rising at one of those limits."]}, "run_times": {"this_property": ["r²SCAN+SOC single point with band energies, 3 runs (22 atoms, 32 k-points): from 12 s (bands at 3 k-points) to 84 s (bands at 103 k-points) on 16 vCPUs (AMD EPYC), summing to 1.9 min.", "BoltzTraP2, band interpolation and Boltzmann transport (22 atoms, 23 bands, 90 irreducible k-points): 5 s on 4 vCPUs (Intel Xeon).", "BoltzTraP2, band interpolation and search for valleys (22 atoms, 23 bands, 90 irreducible k-points): 2 s on 4 vCPUs (Intel Xeon).", "Together these used 31 vCPU-minutes."]}}